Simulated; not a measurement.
{"formula": "Rb2TeCl6", "space_group": "Fm-3m", "property": "phonon spectrum", "method": {"name": "harmonic phonons by finite displacements in r²SCAN+rVV10", "program": "The DFT code for the forces and phonopy 4.13 for the interpolation, with our own scripts for the force constants and sums", "known_error": "In our tests of r²SCAN on insulators without moments, the highest optical frequency at Γ, without any longitudinal shift, was typically 1.3% from the measured one (91 crystals) and the entropy at 298 K 1.2% (62), with nine in ten within about 6 and 4%, but one soft polar mode was 30% too low."}, "notes": ["The force constants are from frozen waves at 6 distinct wavevectors, on a superlattice that is at least 20 Å across.", "The LO–TO splitting is from Born charges and ε∞ found by perturbation theory with r²SCAN.", "The optical frequencies at Γ are without the shift of the longitudinal modes.", "The sums over the modes are given whether or not the crystal survives to each temperature, and leave out anharmonicity and thermal expansion.", "An instability between the calculated wavevectors could be missed, as could a weak one to a uniform strain.", "The Debye temperature is that of a Debye spectrum with the same mean frequency, and can lie far from the usual one, which rests on the sound waves.", "The dispersion's lines are in the reciprocal axes of the conventional cell, and run from Γ up to the wave that doubles the primitive cell. A point with * is interpolated, which is least sure for the lowest branches, and can make a real mode imaginary. At ζ = 0 the longitudinal modes have their shift for that direction.", "The values leave out spin–orbit coupling.", "The remaining notes are on the crystal's structure and ground state.", "The gap of a halide in r²SCAN+rVV10 is typically 25 to 35% too narrow, by our tests.", "With spin–orbit coupling a gap in r²SCAN+rVV10 is usually too narrow, so it needn't be nearer the real one than the gap without."], "caution": "The crystal's structure or ground state is in some doubt; see the notes after the results.", "structure": {"cell": {"a": 10.145}, "sites": [["Rb", "8c", 0.25, 0.25, 0.25], ["Te", "4a", 0, 0, 0], ["Cl", "24e", 0.2507, 0, 0]], "relaxed_in": "r²SCAN+rVV10", "starting_structure": "a measured one from the Crystallography Open Database"}, "values": {"has_imaginary_modes": false, "highest_frequency_cm-1": 306, "optical_frequencies_at_gamma_cm-1": [19, 19, 19, 55, 55, 55, 60, 60, 60, 96, 96, 96, 126, 126, 126, 141, 141, 141, 245, 245, 251, 251, 251, 297], "highest_longitudinal_frequency_at_gamma_cm-1": 302, "frequencies_at_zone_boundary_cm-1": {"X": [22, 43, 43, 47, 47, 50, 61, 61, 69, 74, 79, 79, 98, 98, 100, 111, 119, 119, 123, 123, 145, 246, 251, 251, 259, 269, 288], "L": [28, 28, 46, 46, 51, 54, 60, 60, 63, 63, 66, 72, 84, 102, 102, 115, 115, 132, 132, 132, 137, 228, 228, 255, 255, 290, 306]}, "dispersion_cm-1": {"(ζ, 0, 0)": {"ζ = 0": [0, 0, 0, 19, 19, 19, 55, 55, 55, 61, 61, 75, 96, 96, 96, 126, 126, 127, 141, 141, 141, 245, 245, 251, 251, 297, 302], "ζ = 1/2": [20, 28, 28, 45, 46, 46, 52, 56, 56, 62, 62, 76, 98, 98, 98, 119, 123, 123, 133, 133, 143, 246, 251, 251, 252, 286, 295], "ζ = 1": [22, 43, 43, 47, 47, 50, 61, 61, 69, 74, 79, 79, 98, 98, 100, 111, 119, 119, 123, 123, 145, 246, 251, 251, 259, 269, 288]}, "(ζ, ζ, 0)": {"ζ = 0": [0, 0, 0, 19, 19, 19, 55, 55, 55, 61, 61, 75, 96, 96, 96, 126, 126, 127, 141, 141, 141, 245, 245, 251, 251, 297, 302], "ζ = 1/2": [29, 38, 41, 47, 52, 53, 56, 58, 59, 63, 64, 73, 92, 99, 105, 111, 120, 125, 133, 134, 135, 228, 249, 253, 255, 289, 296], "ζ = 1": [22, 43, 43, 47, 47, 50, 61, 61, 69, 74, 79, 79, 98, 98, 100, 111, 119, 119, 123, 123, 145, 246, 251, 251, 259, 269, 288]}, "(ζ, ζ, ζ)": {"ζ = 0": [0, 0, 0, 19, 19, 19, 55, 55, 55, 61, 61, 75, 96, 96, 96, 126, 126, 127, 141, 141, 141, 245, 245, 251, 251, 297, 302], "ζ = 1/4*": [18, 18, 36, 36, 38, 43, 53, 55, 55, 64, 64, 73, 92, 100, 100, 119, 119, 130, 137, 137, 139, 241, 241, 250, 250, 293, 305], "ζ = 1/2": [28, 28, 46, 46, 51, 54, 60, 60, 63, 63, 66, 72, 84, 102, 102, 115, 115, 132, 132, 132, 137, 228, 228, 255, 255, 290, 306]}}, "density_of_states": {"bin_width_cm-1": 20, "percent_of_modes": [1, 8, 19, 16, 7, 11, 14, 1, 0, 0, 0, 3, 12, 1, 6, 1]}, "mean_frequency_cm-1": 120, "mean_frequency_by_element_cm-1": {"Rb": 55, "Te": 145, "Cl": 138}, "debye_temperature_of_the_mean_frequency_K": 231, "widest_gap_cm-1": 83, "branch_groups": [{"branches": 21, "range_cm-1": [0, 145], "kinetic_energy_percent": {"Cl": 63, "Rb": 28}}, {"branches": 4, "range_cm-1": [228, 259], "kinetic_energy_percent": {"Cl": 77, "Te": 23}}, {"branches": 2, "range_cm-1": [269, 306], "kinetic_energy_percent": {"Cl": 85, "Te": 15}}], "zero_point_energy_meV_per_atom": 22.4, "vibrational_free_energy_meV_per_atom": {"50 K": 21, "100 K": 13, "200 K": -17, "298 K": -58, "600 K": -228, "1000 K": -512}, "vibrational_entropy_J_per_K_mol_atoms": {"50 K": 9.5, "100 K": 20.6, "200 K": 35.3, "298 K": 44.7, "600 K": 61.8, "1000 K": 74.5}, "isochoric_heat_capacity_J_per_K_mol_atoms": {"50 K": 12.8, "100 K": 19.1, "200 K": 22.9, "298 K": 24.0, "600 K": 24.7, "1000 K": 24.9}, "isochoric_specific_heat_at_298_K_J_per_g_K": 0.422, "mean_on_site_force_constant_N_per_m": {"Rb": 17, "Te": 227, "Cl": 54}, "rms_displacement_along_one_axis_at_298_K_Å": {"Rb": 0.202, "Te": 0.143, "Cl": 0.206}, "rms_displacement_along_one_axis_at_0_K_Å": {"Rb": 0.063, "Te": 0.042, "Cl": 0.072}}, "measured": ["The measured highest Raman-active phonon that isn't an LO mode is 300 cm⁻¹, by Raman scattering (Abriel and Ehrhardt, Zeitschrift für Naturforschung B, 1988).", "A measured frequency includes anharmonicity, which a harmonic one leaves out, and a mode that the measurement doesn't see can lie higher."], "ground_state": {"method": "r²SCAN+rVV10", "program": "dft", "energy_above_hull_meV_per_atom": 0, "magnetic_order": "none"}, "notes_on_the_results": {"notes": ["The zone's boundary is listed only where a wave doubles the cell. The softest mode there has 100% of its kinetic energy on Cl, and moves the atoms mostly across the wavevector. Cl moves furthest.", "The remaining notes are on the crystal's structure and ground state.", "Only estimates put some other structures of this formula higher, so one may still be lower. They rest on stored DFT results in the DFT code's r²SCAN, shifted by a fit to the scale of the DFT code's r²SCAN+rVV10. Only the shift depends on structures that a learned potential relaxed."]}, "run_times": {"this_property": ["r²SCAN+rVV10 single point, 5 runs (9 atoms, 4×4×4 k-mesh): 10 to 21 s each on 4 vCPUs (AMD EPYC), summing to 90 s.", "r²SCAN+rVV10 single point, 18 runs: from 8 s (18 atoms, 32 k-points) to 23 s (36 atoms, 16 k-points) on 16 vCPUs (AMD EPYC), summing to 4.7 min.", "r²SCAN DFPT permittivity and Born charges with their ground state (9 atoms, 4×4×4 k-mesh, further k-points of its own for the field's response): 20 s on 4 vCPUs (AMD EPYC).", "phonopy, phonon spectrum and thermal properties from given force constants (9 atoms): 3 s on 4 vCPUs (Intel Xeon).", "phonopy, phonon density of states from given force constants (9 atoms): 3 s on 4 vCPUs (Intel Xeon).", "phonopy, phonon dispersion from given force constants (9 atoms): 2 s on 4 vCPUs (Intel Xeon).", "Together these used 83 vCPU-minutes."]}}